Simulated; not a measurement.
{"formula": "YPd5Al2", "space_group": "I4/mmm", "property": "surface energy and work function", "of": {"face": "(0 0 1)", "terminations": ["2 Pd, with Al at 1.51 Å beneath it as cut", "YPd, with 2 Pd at 2.15 Å beneath it as cut"]}, "method": {"name": "r²SCAN on a slab", "program": "dft", "known_error": "In our r²SCAN tests, work functions were 0.2 eV too low on average and up to 0.7 (37 faces of 16 crystals), and five elements' mean surface energies within 21% of measurement; compounds' are untested."}, "notes": ["The surface stress is rough: in our test on one face of a metal, it went from 0.8 to 1.9 N/m with the mesh and the thickness.", "The cut breaks 23.7 Pd–Pd (2.98 Å) and 23.7 Y–Pd (2.98 Å) bonds per nm², for the two new faces together.", "The slab's two sides differ, so its energy and stress are their means, and any pair of numbers is in the order of the terminations.", "The slab is bare and stoichiometric. A learned potential (PET-OMat) chose its cut and starting positions, from which r²SCAN relaxed it, with its middle held. A reconstruction may have been missed, and no other thickness was tried."], "structure": {"cell": {"a": 4.111, "c": 14.871}, "sites": [["Y", "2a", 0, 0, 0], ["Pd", "2b", 0, 0, 0.5], ["Pd", "8g", 0, 0.5, 0.1448], ["Al", "4e", 0, 0, 0.2533]], "relaxed_in": "r²SCAN", "starting_structure": "a calculated one from the Materials Project", "slab": {"atoms": 16, "thickness_A": 14.9, "surface_cell": {"a": 4.11, "b": 4.11, "gamma": 90.0}}}, "values": {"mean_surface_energy_J_per_m2": 1.62, "work_function_eV": [4.68, 3.8], "mean_tensile_surface_stress_averaged_over_directions_N_per_m": 1.4, "outer_atoms_move_out_from_slab_middle_A": [{"Pd": -0.07}, {"Y": 0.08, "Pd": -0.17}]}, "ground_state": {"method": "r²SCAN", "program": "dft", "energy_above_hull_meV_per_atom": 0, "magnetic_order": "none"}, "run_times": {"this_property": ["The learned potential PET-OMat, first guess at the structure, which DFT may not use (8 atoms): 14 s on 4 vCPUs (AMD EPYC).", "The learned potential PET-OMat, screening and relaxations of candidate slabs, 3 runs (at most 112 atoms): from 32 s (1 face) to 3.4 min (14 faces) on 16 vCPUs, summing to 4.6 min.", "r²SCAN relaxation in a fixed cell, 5 runs (cell with vacuum): from 10 s (16 atoms, 81 k-points, 4 steps) to 6.0 min (64 atoms, 20 k-points, 9 steps) on 16 vCPUs (AMD EPYC), summing to 9.3 min.", "r²SCAN single point, 4 runs: from 32 s (16 atoms, 196 k-points, cell with vacuum) to 2.1 min (8 atoms, 1,764 k-points) on 4 vCPUs (AMD EPYC), summing to 5.7 min.", "r²SCAN single point, 6 runs: from 54 s (16 atoms, 882 k-points) to 3.7 min (64 atoms, 42 k-points, cell with vacuum) on 16 vCPUs (AMD EPYC), summing to 11 min.", "Together these used 7.0 vCPU-hours.", "These runs were for 5 cuts of its faces together."]}}